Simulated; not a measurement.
{"formula": "AgMnTe2", "space_group": "P2_1/m", "property": "band gap", "method": {"name": "HSE06, without phonons or spin–orbit coupling", "program": "dft", "known_error": "In our tests HSE06 and r²SCAN disagreed on which magnets are half-metals, as on Co₂MnSi and Co₂FeSi, and we have no test of one spin's gap against measurement."}, "notes": ["HSE06 exaggerates a metal's splitting of the spins, and can make a half-metal of one that really has no such gap, or no moments.", "The calculation keeps the crystal's symmetry, so it could miss a gap that needs orbitals or charges to order, or atoms to pair.", "The remaining notes are on the crystal's structure and ground state.", "r²SCAN+rVV10 can give a metal moments that are too large, or that the real one lacks, and can choose the wrong order."], "caution": "The crystal's structure or ground state is in some doubt; see the notes after the results.", "values": {"band_gap_eV": 0.0, "gap_of_one_spin_eV": 1.55}, "structure": {"cell": {"a": 7.028, "b": 4.182, "c": 7.347, "beta": 105.38}, "sites": [["Ag", "2e", 0.1364, 0.25, 0.0832], ["Mn", "2e", 0.2822, 0.25, 0.5044], ["Te", "2e", 0.5344, 0.25, 0.2653], ["Te", "2e", 0.9814, 0.25, 0.6966]], "relaxed_in": "r²SCAN+rVV10", "starting_structure": "a calculated one from the Alexandria database"}, "ground_state": {"method": "r²SCAN+rVV10", "program": "dft", "energy_above_hull_meV_per_atom": 49, "band_gap_eV": 0.0, "band_gap_with_spin_orbit_eV": 0.0, "magnetic_order": "ferromagnetic", "kind_of_order_is_decided_in_this_method": false}, "notes_on_the_results": {"notes": ["It is a half-metal in HSE06: the minority spin has a gap of 1.55 eV, with the Fermi level about 0.1 eV above the gap's lower edge.", "In r²SCAN+rVV10 it is a half-metal too.", "The remaining notes are on the crystal's structure and ground state.", "The magnetic order is undecided, since the lowest states are too close to rank with confidence."]}, "run_times": {"this_property": ["HSE06 single point with band energies, 2 runs (8 atoms, 80 k-points, bands at 13 k-points, spin-polarised): 59 to 67 s each on 16 vCPUs (AMD EPYC).", "PBEsol+U single point, 2 runs (8 atoms, 12 k-points, spin-polarised): 6 to 7 s each on 4 vCPUs (AMD EPYC).", "PBEsol+U search for the lowest filling of the orbitals (8 atoms, 12 k-points, spin-polarised, light settings): 6 s on 4 vCPUs (AMD EPYC).", "Together these used 35 vCPU-minutes."]}}